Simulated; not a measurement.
{"formula": "Sc9In2Ga", "space_group": "P4/mmm", "property": "Bader charges", "method": {"name": "r²SCAN, with Bader's analysis of the density", "program": "our DFT code", "known_error": "In our tests on over 100 crystals, our DFT code's and VASP's mean charges of an element differed by 0.01 e in the median, and by about 0.3 e at most, in perchlorates, where our DFT code's match a calculation with all the electrons."}, "notes": ["Sites are numbered by element in the order of the structure's list, and are given only where an element's atoms differ by 0.05 e or more.", "A Bader charge is not an oxidation state: in a salt it's usually smaller, and in an alloy it also counts how the atoms share the space.", "Our own script averages the atoms' charges, and gives any maximum of the density on a bond between two like atoms of a non-metal or metalloid to those atoms.", "Electrons between the atoms, as in an electride, count as an atom's unless the density has a maximum there.", "The remaining notes are on the crystal's structure and ground state.", "r²SCAN can give a metal moments that are too large, or that the real one lacks, and can choose the wrong order."], "values": {"mean_charges_e": {"Sc": 0.84, "In": -2.42, "Ga": -2.39}, "charges_of_unlike_sites_e": {"Sc1": 0.05, "Sc2": 0.9, "Sc3": 0.98, "Sc4": 0.93}, "mean_basin_volumes_Å3": {"Sc": 16.9, "In": 39.9, "Ga": 35.7}, "electrons_outside_the_atoms_per_formula_unit": 0.32}, "structure": {"cell": {"a": 4.482, "c": 13.439}, "sites": [["Sc", "1a", 0, 0, 0], ["Sc", "2e", 0, 0.5, 0.5], ["Sc", "2g", 0, 0, 0.3304], ["Sc", "4i", 0, 0.5, 0.1602], ["In", "2h", 0.5, 0.5, 0.3308], ["Ga", "1c", 0.5, 0.5, 0]], "relaxed_in": "r²SCAN", "starting_structure": "a calculated one from the Alexandria database"}, "ground_state": {"method": "r²SCAN", "program": "our DFT code", "energy_above_hull_meV_per_atom": 32, "magnetic_order": "ferromagnetic"}, "notes_on_the_results": {"notes": ["The density has maxima away from the nuclei, whose 0.32 electrons per formula unit belong to no atom."]}, "run_times": {"this_property": ["Our DFT code, r²SCAN single point with Bader charges (12 atoms, 384 k-points, spin-polarised): 35 s on 16 vCPUs (AMD EPYC)."]}}